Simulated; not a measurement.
{"formula": "NaSn2SbCl8", "space_group": "P2/m", "property": "orbital make-up of the electronic states", "method": {"name": "r²SCAN+rVV10, with Löwdin's projections of the states", "program": "our DFT code", "known_error": "In our tests on 61 crystals, our DFT code and VASP agreed within 0.05 eV on a centre and 1 point on a share nine times in ten, but another choice of orbitals often changes a share by 10 to 60% of itself, and typically moves a centre by 0.1 eV, or by 0.3 for an early metal's d and 0.7 for a metal's p."}, "notes": ["Our DFT code projects the states on free atoms' orbitals, made orthogonal by Löwdin's method, and our own script averages over energy, so counts and shares are approximate.", "A shell's centre is the mean energy of the middle 80% of its filled states, over all its element's atoms, and its marks are the means around their 10% and 90% points. Its count includes its share of the bonds, so a formally empty shell has one too.", "Energies are from the valence-band top, and states are counted down to −17 eV. A shell may have gaps between its marks, so its centre is a mean and needn't be a level. Weight in a distant band can pull a mark far out, and the centre too.", "The shares of the highest filled and the lowest empty state are means over any states that are degenerate with them. Those within 0.3 eV can differ, since a flatter band nearby can outweigh that state.", "The rest of the states lies in shells that aren't named, such as most elements' outer s, or in no orbital, as between the atoms. Most metals' empty p shells aren't projected on, so their neighbours' counts and shares take in part of that weight.", "These states are calculated without spin–orbit coupling, which would split Sb 5p and Sn 5p.", "The remaining notes are on the crystal's structure and ground state.", "The gap of a halide in r²SCAN+rVV10 is typically 25 to 35% too narrow, by our tests.", "With spin–orbit coupling a gap in r²SCAN+rVV10 is usually too narrow, so it needn't be nearer the real one than the gap without."], "values": {"filled_shells": {"Sn 5s": {"electrons_per_atom": 1.9, "centre_eV": -5.11, "lower_mark_eV": -8.2, "upper_mark_eV": -0.8}, "Sn 5p": {"electrons_per_atom": 1.3, "centre_eV": null, "lower_mark_eV": null, "upper_mark_eV": -2.9}, "Sb 5s": {"electrons_per_atom": 2.0, "centre_eV": -7.98, "lower_mark_eV": -12.7, "upper_mark_eV": -1.1}, "Sb 5p": {"electrons_per_atom": 1.9, "centre_eV": null, "lower_mark_eV": null, "upper_mark_eV": -3.6}, "Cl 3p": {"electrons_per_atom": 5.5, "centre_eV": -3.21, "lower_mark_eV": -5.1, "upper_mark_eV": -1.9}}, "shares_within_0.3_eV_of_the_valence_band_top_percent": {"Cl 3p": 64, "Sn 5s": 22, "Sb 5s": 12, "Sn 5p": 1, "Sb 5p": 1, "the rest": 2}, "shares_within_0.3_eV_of_the_conduction_band_bottom_percent": {"Sb 5p": 39, "Sn 5p": 33, "Cl 3p": 15, "Sn 5s": 1, "the rest": 12}, "shares_of_the_highest_filled_state_percent": {"Cl 3p": 64, "Sn 5s": 22, "Sb 5s": 13, "the rest": 1}, "shares_of_the_lowest_empty_state_percent": {"Sb 5p": 41, "Sn 5p": 36, "Cl 3p": 11, "the rest": 12}}, "structure": {"cell": {"a": 6.368, "b": 8.133, "c": 6.662, "beta": 91.33}, "sites": [["Na", "1a", 0, 0, 0], ["Sn", "2l", 0.5, 0.2466, 0.5], ["Sb", "1b", 0, 0.5, 0], ["Cl", "2m", 0.2659, 0, 0.6518], ["Cl", "2n", 0.2223, 0.5, 0.6713], ["Cl", "4o", 0.2415, 0.2577, 0.1468]], "relaxed_in": "r²SCAN+rVV10", "starting_structure": "a calculated one from the Alexandria database"}, "ground_state": {"method": "r²SCAN+rVV10", "program": "our DFT code", "energy_above_hull_meV_per_atom": 63, "magnetic_order": "none"}, "notes_on_the_results": {"notes": ["Part of Sn 5p lies far down, among the s bands, which pull its lower mark down to −15.6 eV, and can pull its centre too, which comes out at −5.75 eV, so neither is given as a value.", "Part of Sb 5p lies far down, among the s bands, which pull its lower mark down to −15.5 eV, and can pull its centre too, which comes out at −6.15 eV, so neither is given as a value."]}, "run_times": {"this_property": ["Our DFT code, r²SCAN+rVV10 single point with density of states (12 atoms, 48 k-points, 567-point k-mesh for the density of states): 25 s on 16 vCPUs (Intel Xeon)."]}}